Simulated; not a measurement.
{"formula": "Sn4BiSb2", "space_group": "R-3m", "property": "orbital make-up of the electronic states", "method": {"name": "r²SCAN+rVV10, with Löwdin's projections of the states", "program": "our DFT code", "known_error": "In our tests on 61 crystals, our DFT code and VASP agreed within 0.05 eV on a centre and 1 point on a share nine times in ten, but another choice of orbitals often changes a share by 10 to 60% of itself, and typically moves a centre by 0.1 eV, or by 0.3 for an early metal's d and 0.7 for a metal's p."}, "notes": ["Our DFT code projects the states on free atoms' orbitals, made orthogonal by Löwdin's method, and our own script averages over energy, so counts and shares are approximate.", "A shell's centre is the mean energy of the middle 80% of its filled states, over all its element's atoms, and its marks are the means around their 10% and 90% points. Its count includes its share of the bonds, so a formally empty shell has one too.", "Energies are from the Fermi level, and states are counted down to −17 eV. A shell may have gaps between its marks, so its centre is a mean and needn't be a level. Weight in a distant band can pull a mark far out, and the centre too.", "Densities of states are of both spins, and are converged to about 5%, except beside narrow peaks and in dips. Those at the Fermi level are averaged over about 0.1 eV, so beside a steep edge they take in its tail.", "The rest of the states lies in shells that aren't named, such as most elements' outer s, or in no orbital, as between the atoms.", "These states are calculated without spin–orbit coupling, which would split Bi 6p, Sb 5p and Sn 5p."], "values": {"filled_shells": {"Sn 5s": {"electrons_per_atom": 1.6, "centre_eV": -6.75, "lower_mark_eV": -10.2, "upper_mark_eV": -1.9}, "Sn 5p": {"electrons_per_atom": 2.3, "centre_eV": -3.23, "lower_mark_eV": null, "upper_mark_eV": -0.7}, "Bi 6s": {"electrons_per_atom": 1.7, "centre_eV": -10.87, "lower_mark_eV": -12.2, "upper_mark_eV": -5.7}, "Bi 6p": {"electrons_per_atom": 3.3, "centre_eV": -2.75, "lower_mark_eV": -7.2, "upper_mark_eV": -0.5}, "Sb 5s": {"electrons_per_atom": 1.6, "centre_eV": -9.27, "lower_mark_eV": -11.1, "upper_mark_eV": -4.4}, "Sb 5p": {"electrons_per_atom": 3.4, "centre_eV": -3.01, "lower_mark_eV": -7.3, "upper_mark_eV": -0.8}}, "states_at_the_fermi_level_per_eV_per_atom": 0.33, "mean_states_per_eV_per_atom_in_ranges_from_the_fermi_level": {"−1.5 to 0 eV": 0.54, "−0.3 to 0 eV": 0.39, "0 to 0.3 eV": 0.32, "0 to 1.5 eV": 0.45}, "shares_at_the_fermi_level_percent": {"Sn 5p": 38, "Sb 5p": 24, "Bi 6p": 17, "Sn 5s": 15, "Sb 5s": 3, "Bi 6s": 1, "the rest": 2}, "states_at_the_fermi_level_per_eV_per_atom_of_its_element": {"Sn 5s": 0.086, "Sn 5p": 0.22, "Bi 6s": 0.016, "Bi 6p": 0.4, "Sb 5s": 0.03, "Sb 5p": 0.28}}, "structure": {"cell": {"a": 4.36, "c": 37.754}, "sites": [["Sn", "6c", 0, 0, 0.14], ["Sn", "6c", 0, 0, 0.2849], ["Bi", "3a", 0, 0, 0], ["Sb", "6c", 0, 0, 0.4313]], "relaxed_in": "r²SCAN+rVV10", "starting_structure": "a calculated one from the Open Quantum Materials Database"}, "ground_state": {"method": "r²SCAN+rVV10", "program": "our DFT code", "energy_above_hull_meV_per_atom": 36, "magnetic_order": "none"}, "notes_on_the_results": {"notes": ["Part of Sn 5p lies far down, among the s bands, which pull its lower mark down to −9.4 eV, so that isn't given as a value.", "Within 1.5 eV of the Fermi level the density of states, per eV and atom and averaged over about 0.1 eV, is highest (0.65) at −1.20 eV. Within 1.5 eV of the Fermi level it is lowest (0.31) at +0.10 eV."]}, "run_times": {"this_property": ["Our DFT code, r²SCAN+rVV10 single point with density of states (7 atoms, 10×10×10 k-mesh, 18×18×18 k-mesh for the density of states): 42 s on 16 vCPUs (AMD EPYC)."]}}